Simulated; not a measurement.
{"formula": "Ba3SnTa2O9", "space_group": "P-3m1", "property": "spin–orbit splittings at the band edges", "method": {"name": "r²SCAN with spin–orbit coupling", "program": "dft", "known_error": "In our tests on 11 semiconductors with no atom heavier than tellurium, r²SCAN's split-off energies were typically 5% under the measured ones (in Carrier and Wei, arXiv:cond-mat/0403409), while its gaps are usually too narrow, and its spin splittings have had only one test against measurement (Sakano et al., arXiv:1205.3005)."}, "notes": ["The bands, and so the gap, were made self-consistent with spin–orbit coupling, with no atom moved.", "The crystal has an inversion, which with time reversal keeps every level twofold, so no band's spins are split.", "The remaining notes are on the crystal's structure and ground state.", "The gap in r²SCAN is typically 20 to 30% too narrow, by our tests."], "values": {"r²SCAN_gap_without_the_coupling_eV": 1.87, "r²SCAN_gap_with_the_coupling_eV": 1.78, "valence_top_at": "A", "conduction_bottom_at": "A", "valence_spin_splitting_meV": 0, "valence_spin_splitting_coefficient_α_eV_Å": 0, "conduction_spin_splitting_meV": 0, "conduction_spin_splitting_coefficient_α_eV_Å": 0}, "structure": {"cell": {"a": 5.918, "c": 7.633}, "sites": [["Ba", "1a", 0, 0, 0], ["Ba", "2d", "1/3", "2/3", 0.3136], ["Sn", "1b", 0, 0, 0.5], ["Ta", "2d", "1/3", "2/3", 0.8376], ["O", "3e", 0.5, 0, 0], ["O", "6i", 0.1759, 0.8241, 0.704]], "relaxed_in": "r²SCAN", "starting_structure": "a calculated one from the Alexandria database"}, "ground_state": {"method": "r²SCAN", "program": "dft", "energy_above_hull_meV_per_atom": 119, "magnetic_order": "none"}, "notes_on_the_results": {"notes": ["Without the coupling, the conduction edge at A has three levels within 169 meV. With it, the second pair of levels there lies 202 meV higher than the first, and the third 415 meV higher. The closest fit to one threefold level has a split-off energy of 285 meV, with the reverse of the coupling's sign in p orbitals. That doesn't count as a value, since the fit misses one of the levels by 37 meV.", "Without the coupling, the valence edge isn't a threefold level that lies clear of the other bands, so it gets no split-off energy."]}, "run_times": {"this_property": ["r²SCAN+SOC single point with band energies (15 atoms, 48 k-points, with a search for the band edges over many further k-points): 9 s on 16 vCPUs (AMD EPYC)."]}}